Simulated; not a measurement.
{"formula": "ScFe2B2C", "space_group": "I4/mmm", "property": "electric field gradients and quadrupole couplings", "method": {"name": "r²SCAN", "program": "dft", "known_error": "In our tests on 74 crystals, none a known magnet or with a U, 83 quadrupole couplings lay typically 10% from the measured ones, but small ones can be far off, and in four salts with nearly degenerate d orbitals Fe's Mössbauer splittings were mostly 1.6 to 3 times too large."}, "notes": ["The gradients are for atoms at rest. Vzz is the tensor's principal value of largest size. A coupling is the size of eQVzz/h, for the isotope's tabulated quadrupole moment Q (Stone, IAEA, INDC(NDS)-0833, 2021).", "The gradients are those of the magnetic state, whose order, uneven filling of the orbitals or slight distortion can give a site a gradient or an asymmetry that the structure's symmetry forbids. Where it makes a site's atoms differ, the largest is given. An NQR line leaves out the hyperfine field of that order, which would split it.", "The remaining notes are on the crystal's structure and ground state.", "r²SCAN puts the magnetic metals Cr, Fe and Co too low in energy beside many of their compounds, so one that has been made can seem unstable, most of all where that element is among its competing phases.", "r²SCAN can give a metal moments that are too large, or that the real one lacks, and can choose the wrong order."], "caution": "Some of these results are doubtful; see the notes after them.", "structure": {"cell": {"a": 3.338, "c": 11.187}, "sites": [["Sc", "2a", 0, 0, 0], ["Fe", "4d", 0, 0.5, 0.25], ["B", "4e", 0, 0, 0.369], ["C", "2b", 0, 0, 0.5]], "relaxed_in": "r²SCAN", "starting_structure": "a guess, made by putting other elements into a structure that a learned potential had relaxed, and scaling its cell"}, "values": {"sites": {"Sc": {"Vzz_1e21_V_per_m2": 2.66, "asymmetry": 0.0, "isotope": "45Sc", "quadrupole_coupling_size_MHz": 14.2, "highest_NQR_line_MHz": 3.04}, "Fe": {"Vzz_1e21_V_per_m2": 1.65, "asymmetry": 0.0}, "B": {"Vzz_1e21_V_per_m2": -1.54, "asymmetry": 0.0, "Vzz_axis": "along c (towards a neighbouring C)", "isotope": "11B", "quadrupole_coupling_size_MHz": 1.51, "highest_NQR_line_MHz": 0.753}, "C": {"Vzz_1e21_V_per_m2": -2.51, "asymmetry": 0.0}}}, "ground_state": {"method": "r²SCAN", "program": "dft", "energy_above_hull_meV_per_atom": 124, "magnetic_order": "antiferromagnetic"}, "notes_on_the_results": {"notes": ["By Löwdin's projections, B's p orbital along the axis of Vzz holds 0.99 electrons, and the two across it 0.89 each on average. These counts move charge from anions to cations, so they compare only between sites with like neighbours, and to about 0.03 electron. In our tests an imbalance of under 0.2 electron followed the gradient poorly.", "At Sc, Fe and C, a coarser mesh of k-points may change the gradient by up to a quarter, or by 0.04 × 10²¹ V/m² where it is small."]}, "run_times": {"this_property": ["r²SCAN single point with electric field gradients, 2 runs (12 atoms, spin-polarised): 21 s (726 k-points) and 35 s (1,536 k-points) on 16 vCPUs (AMD EPYC).", "r²SCAN single point (12 atoms, 726 k-points, spin-polarised): 28 s on 16 vCPUs (AMD EPYC).", "Together these used 22 vCPU-minutes."]}}